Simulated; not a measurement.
{"formula": "Cs3PbHg2F9", "space_group": "P-3m1", "property": "band gap", "method": {"name": "HSE06, without phonons or spin–orbit coupling, but for the values that name the coupling", "program": "dft", "known_error": "In our tests on 150 semiconductors to which it gave 1 to 4 eV, HSE06 missed the measured gap by 0.3 eV on average, and was up to about 1 eV too narrow in ionic ones."}, "notes": ["HSE06's band edges were sought on its k-mesh, at points where the ground state's bands lie at or near their edges, and where its own levels pointed to a narrower gap. So a place that symmetry doesn't fix is usually taken from those bands, and is only rough.", "The change that spin–orbit coupling makes to the gap is from HSE06 made self-consistent with it.", "In our tests on five halides of Tl or Pb, HSE06's gap with the coupling was 0.4 to 1.0 eV narrower than the measured one.", "Coordinates of k are in the reciprocal axes of the conventional cell."], "structure": {"cell": {"a": 6.591, "c": 8.09}, "sites": [["Cs", "1a", 0, 0, 0], ["Cs", "2d", "1/3", "2/3", 0.3244], ["Pb", "1b", 0, 0, 0.5], ["Hg", "2d", "1/3", "2/3", 0.839], ["F", "3e", 0.5, 0, 0], ["F", "6i", 0.1703, 0.8297, 0.6737]], "relaxed_in": "r²SCAN", "starting_structure": "a calculated one from the Alexandria database"}, "values": {"band_gap_eV": 2.69, "gap_type": "indirect", "valence_top_at": "H", "conduction_bottom_at": "A", "least_direct_gap_eV": 3.94, "least_direct_gap_at": "near k = (0.15, 0.14, 0.49)", "band_gap_with_spin_orbit_eV": 2.61, "least_direct_gap_with_spin_orbit_eV": 3.87}, "ground_state": {"method": "r²SCAN", "program": "dft", "energy_above_hull_meV_per_atom": 0, "band_gap_eV": 1.74, "band_gap_with_spin_orbit_eV": 1.66, "magnetic_order": "none"}, "run_times": {"this_property": ["HSE06 single point with band energies, 2 runs (15 atoms): 12 s (18 k-points, bands at 1 k-point) and 15 s (36 k-points, bands at 4 k-points) on 16 vCPUs.", "HSE06+SOC single point with band energies (15 atoms, 18 k-points, bands at 1 k-point): 1.7 min on 32 vCPUs (Intel Xeon).", "Together these used 61 vCPU-minutes."]}}